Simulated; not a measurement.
{"material": "amorphous Nb₀.₇Mg₀.₃O₂.₀₅ on monolayer MoS₂", "family": "amorphous insulators on monolayer channels", "design": {"channel": "MoS2", "host": "Nb", "guest": "Mg", "share": 0.3, "nitrogen": 0}, "what": "band alignment of amorphous Nb₀.₇Mg₀.₃O₂.₀₅ and monolayer MoS₂, as the mean of 15 stacks", "method": "A stack is periodic, with one perfect trigonal prismatic sheet of 12 formula units between the two faces of a film of the insulator. The film was melted and quenched alone by the learned potential PET-MAD, with every mass set to 25 u, and four hydrogens on each face, which extra anions balance (two H₂O in an oxide). Restraints kept it within 21 Å, the anions apart, and each hydrogen on an anion near its face. That potential, with D3's dispersion, laid the sheet on the film and set the stack's height. Then r²SCAN+rVV10 relaxed its atoms for up to about eight steps at Γ, and r²SCAN at one other k-point lined up the sheet and the film's middle by the potentials at their atoms. The insulator's edges are medians over 6 cells of the glass alone, which PET-MAD quenched and r²SCAN relaxed. They are from PBE0 with 1/ε∞ of exact exchange, in one snapshot of PET-MAD's zero-point and 300 K vibrations. The sheet is cut from the 2H crystal, as r²SCAN+rVV10 relaxes that. Its edges are the free sheet's in HSE06, each moved as spin–orbit coupling moves r²SCAN's. The code is our DFT code, but for the crystal, the spin–orbit shifts and the glass's ε∞, which are VASP's. VASP is version 6.6.1, in our patched build r9 for the channel, and our patched build r10 for the permittivity. Stacks and cells of the glass are tested by their structures, with limits of our own, and those that fail are left out of the means. A stack fails if its film flew apart in the melt, if its film is polarised, if it holds a molecule of N₂, or if it partly crystallised. A cell of the glass fails for either of the last two reasons, and also counts as partly crystallised if neighbouring cations' bond-order vectors q₆ overlap by over 0.5 on average. One with a bond between two anions is also run in r²SCAN on 2×2×2 k-points, and fails unless it has a gap of at least 0.5 eV there. Any that fail several tests are counted under only one. The method's own check against measurements was made without these tests. A film counts as polarised if its ions' formal charges, such as −2 for O, add up to a dipole of over 15 e Å, or if its potential varies by over 1 eV with depth. That potential is r²SCAN's at the atoms, less the bulk glass's, averaged over each of six layers 3 Å deep, and without the part that the two surfaces share in the median of this design's films. In 2 of the 6 cells of the glass that count, the conduction edge passes over a different number of empty levels in the snapshot than at rest, so its shift with the vibrations is partly a change of level. PET-MAD gives forces in two ways, as the gradient of its energy and by a quicker direct prediction, which needn't agree with it. The glass alone was quenched with the gradient. The stacks, and the glasses in the method's own check against measurements, were quenched with the direct forces. The optical permittivity is from r²SCAN in VASP.", "check_against_measurements": {"summary": "This method failed its check, against 20 barriers for holes by photoemission on MoS₂ and WS₂ of one or more layers. A change of insulator was 1.31 eV off (root mean square), where 0.5 was allowed and predicting no change gives 1.28. The values were 1.0 eV off, and the worst, one each of TiO₂ and ZnO, 2.5 eV. Three changes of channel on silica were 0.95 eV off, against 0.57. Six conduction edges by internal photoemission were from 0.4 eV too low to 1.4 eV too high. These figures are from before hydrogen was tethered to the anions in the melt. The channel's gap, which the barrier for electrons subtracts, is unchecked, as are the density, the permittivity and the bonds.", "properties": {}}, "caveats": ["A stack has a gap if r²SCAN gives it over 0.3 eV at its one k-point. The others are averaged in, and the mean is unsound if they are the majority.", "By our own rule, a cell is partly crystallised if its cations' strongest Bragg peak is over half a perfect crystal's. Glassy ones have 0.15 to 0.4 of it, and some lie between.", "The hybrid's gaps of these glasses can miss those of real films by about 2 eV either way. Silica's is 9.9 eV against a measured 8.9 (Afanas'ev and Stesmans, 2000).", "The quick quench leaves defects in some films, such as molecules of water, or silicon with under four anions."], "caution": "Some of these results are doubtful; see the notes after them.", "percent_of_stacks_with_a_gap": 100.0, "channel_gap_ev": 2.088, "values": {"electron_barrier_ev": 0.916, "hole_barrier_ev": 2.039, "insulator_gap_ev": 5.043, "density_g_cm3": 3.879, "optical_permittivity": 3.873}, "standard_errors_of_sampling": {"electron_barrier_ev": 0.077, "hole_barrier_ev": 0.084, "insulator_gap_ev": 0.08, "density_g_cm3": 0.075, "optical_permittivity": 0.066}, "standard_deviation_between_stacks_ev": 0.263, "with_the_glass_edges_from": {"r2scan": {"electron_barrier_ev": 0.447, "hole_barrier_ev": 1.067}, "hse06": {"electron_barrier_ev": 0.774, "hole_barrier_ev": 1.786}, "dielectric_dependent_pbe0_at_rest": {"electron_barrier_ev": 1.193, "hole_barrier_ev": 2.225}}, "tests_of_the_structures": {"stacks": {"calculated": 16, "passed": 15, "polarised": 1}, "cells_of_the_glass": {"calculated": 6, "passed": 6}}, "estimate_for_four_sheets": {"how": "No such stack was calculated. Four free sheets' edges are placed by the potentials at their outermost sheet's atoms, in the monolayer's line-up. They are from a 6×6 k-mesh, which can widen the gap by about 0.1 eV.", "electron_barrier_ev": 0.924, "hole_barrier_ev": 2.579, "channel_gap_ev": 1.541}, "definitions": "The barrier for holes is the channel's valence edge less the insulator's, and that for electrons is the insulator's conduction edge less the channel's. By our own rule, the glass's valence edge passes over one filled level for every 20 anions, which in oxides usually puts it 0.2 to 0.7 eV under the highest, and with nitrogen can put it further. Its conduction edge passes over up to as many empty levels that are spread over fewer than ten atoms.", "notes_on_the_results": {"caveats": ["The barriers rest on the dipoles of the film's faces, which the potential and the assumed amount of hydrogen set, and the standard errors leave that out. The potential feels no long-range field, and nothing keeps a film unpolarised. So a stack's barriers are for the film's middle, between faces whose own can differ by up to 1 eV in the stacks that count. An insulator that is grown on a sheet may meet it quite differently, and its screening of the sheet's gap isn't included."]}, "run_times": ["r²SCAN and HSE06 on the channel in our DFT code, 2 runs (3 to 12 atoms): 8 to 30 s each on 16 vCPUs (AMD EPYC, Intel Xeon).", "melt and quench of the film with PET-MAD, 16 runs (125 atoms): 2,096 to 6,480 s each on 4 vCPUs (AMD EPYC).", "relaxation of the sheet on the film with PET-MAD and D3, 16 runs (161 atoms): 483 to 1,402 s each on 4 vCPUs (AMD EPYC).", "r²SCAN+rVV10 relaxation of the stack in our DFT code, 16 runs (161 atoms): 61 to 208 s each on 16 vCPUs (AMD EPYC, Intel Xeon).", "melt, quench and vibrations of the glass with PET-MAD, on its energy's gradient, 6 runs (104 atoms): 3,598 to 3,818 s each on 4 vCPUs (AMD EPYC).", "r²SCAN relaxation of the glass in our DFT code, 6 runs (104 atoms): 143 to 731 s each on 16 vCPUs (AMD EPYC, Intel Xeon).", "levels of the glass in our DFT code, once with HSE06 and twice with dielectric-dependent PBE0, 6 runs (104 atoms): 203 to 387 s each on 16 vCPUs (AMD EPYC, Intel Xeon)."]}